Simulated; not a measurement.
{"formula": "Y2O2S", "space_group": "P-3m1", "property": "orbital make-up of the electronic states", "method": {"name": "r²SCAN, with Löwdin's projections of the states", "program": "our DFT code", "known_error": "In our tests on 61 crystals, our DFT code and VASP agreed within 0.05 eV on a centre and 1 point on a share nine times in ten, but another choice of orbitals often changes a share by 10 to 60% of itself, and typically moves a centre by 0.1 eV, or by 0.3 for an early metal's d and 0.7 for a metal's p."}, "notes": ["Our DFT code projects the states on free atoms' orbitals, made orthogonal by Löwdin's method, and our own script averages over energy, so counts and shares are approximate.", "A shell's centre is the mean energy of the middle 80% of its filled states, over all its element's atoms, and its marks are the means around their 10% and 90% points. Its count includes its share of the bonds, so a formally empty shell has one too.", "What a shell has below the lowest energy that is counted, as in the 2s bands of N, O and F, is left out, so its count can be short.", "Energies are from the valence-band top, and states are counted down to −12 eV. A shell may have gaps between its marks, so its centre is a mean and needn't be a level. Weight in a distant band can pull a mark far out, and the centre too.", "The shares of the highest filled and the lowest empty state are means over any states that are degenerate with them. Those within 0.3 eV can differ, since a flatter band nearby can outweigh that state.", "The rest of the states lies in shells that aren't named, such as most elements' outer s, or in no orbital, as between the atoms. Most metals' empty p shells aren't projected on, so their neighbours' counts and shares take in part of that weight.", "The d shell of Y is wide enough to take in part of the neighbours' states, so its weight in the filled states can be too high.", "The remaining notes are on the crystal's structure and ground state.", "The gap in r²SCAN is typically 20 to 30% too narrow, by our tests."], "structure": {"cell": {"a": 3.792, "c": 6.6}, "sites": [["Y", "2d", "1/3", "2/3", 0.2831], ["O", "2d", "1/3", "2/3", 0.6292], ["S", "1a", 0, 0, 0]], "relaxed_in": "r²SCAN", "starting_structure": "a calculated one from the Materials Project"}, "values": {"filled_shells": {"Y 4d": {"electrons_per_atom": 1.4, "centre_eV": -2.88, "lower_mark_eV": -6.6, "upper_mark_eV": -1.2}, "O 2p": {"electrons_per_atom": 4.9, "centre_eV": -2.6, "lower_mark_eV": -3.7, "upper_mark_eV": -1.2}, "S 3p": {"electrons_per_atom": 4.8, "centre_eV": -1.51, "lower_mark_eV": -3.2, "upper_mark_eV": -0.5}}, "shares_within_0.3_eV_of_the_valence_band_top_percent": {"S 3p": 80, "O 2p": 12, "Y 4d": 6, "the rest": 2}, "shares_within_0.3_eV_of_the_conduction_band_bottom_percent": {"Y 4d": 86, "O 2p": 9, "S 3p": 1, "the rest": 5}, "shares_of_the_highest_filled_state_percent": {"S 3p": 86, "O 2p": 10, "Y 4d": 2, "the rest": 1}, "shares_of_the_lowest_empty_state_percent": {"Y 4d": 88, "O 2p": 7, "the rest": 5}}, "ground_state": {"method": "r²SCAN", "program": "our DFT code", "energy_above_hull_meV_per_atom": 0, "magnetic_order": "none"}, "run_times": {"this_property": ["Our DFT code, r²SCAN single point with density of states (5 atoms, 256 k-points, 2,601-point k-mesh for the density of states): 10 s on 4 vCPUs (AMD EPYC)."]}}